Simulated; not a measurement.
{"formula": "EuPSe3", "space_group": "P2_1/c", "property": "a calculation that gave no result", "of": {"calculation": "magnetocrystalline anisotropy", "settings": {"functional": "r2SCAN", "self-consistent": true}}, "method": {"name": "magnetocrystalline anisotropy, for the crystal as relaxed in r²SCAN+rVV10", "program": "dft"}, "notes": ["The remaining notes are on the crystal's structure and ground state.", "r²SCAN can make the volume of a compound of divalent Eu 5% too small.", "r²SCAN puts europium's filled 4f states too high, so the real gap may be much wider than r²SCAN's.", "r²SCAN+rVV10 can choose the wrong magnetic order, or give one to a crystal that really has none."], "caution": "The crystal's structure or ground state is in some doubt; see the notes after the results.", "structure": {"cell": {"a": 6.888, "b": 7.744, "c": 11.709, "beta": 124.41}, "sites": [["Eu", "4e", 0.2101, 0.1127, 0.2509], ["P", "4e", 0.1273, 0.6057, 0.0642], ["Se", "4e", 0.1036, 0.1928, 0.9438], ["Se", "4e", 0.2824, 0.6973, 0.9546], ["Se", "4e", 0.378, 0.0075, 0.7679]], "relaxed_in": "r²SCAN+rVV10", "starting_structure": "a measured one from the Crystallography Open Database"}, "ground_state": {"method": "r²SCAN+rVV10", "program": "dft", "energy_above_hull_meV_per_atom": 0, "magnetic_order": "ferromagnetic", "kind_of_order_is_decided_in_this_method": false}, "notes_on_the_results": {"notes": ["The anisotropy is not settled, since the spins' response to spin–orbit coupling comes out unstable. An unstable response may be the method's fault, or the calculated collinear order may be no minimum.", "The remaining notes are on the crystal's structure and ground state.", "The magnetic order is undecided, since the lowest states are too close to rank with confidence."]}, "run_times": {"this_calculation": ["r²SCAN single point with force-theorem magnetic anisotropy, stopped by an error, 3 runs (20 atoms, 36 k-points, spin-polarised): 83 s to 2.9 min each on 16 vCPUs (AMD EPYC), summing to 6.3 min."]}}